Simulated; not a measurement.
{"formula": "Er(ClO4)3", "space_group": "P6_3/m", "property": "band gap under pressure", "method": {"name": "r²SCAN, from cells of slightly less and more volume with the shape and atoms relaxed, at 0 K", "program": "our DFT code", "known_error": "In our tests of r²SCAN on nine mostly stiff crystals without moments, the gap's dE/d ln V was on average 1.0 eV from the measured one and its dE/dP 7 meV per GPa, though a soft crystal's error per GPa can be many times that; none of those tests used our PAW files with 4f in the core."}, "notes": ["With 4f held in the core, the band edges are those of the other electrons, and the real crystal may have a 4f level between them.", "The remaining notes are on the crystal's structure and ground state.", "Er is calculated as trivalent, with its 4f electrons held in the core, so their moment and levels are left out. Its PAW file is pslibrary's, regenerated with an added f projector that was set by agreement with VASP.", "The gap in r²SCAN is usually too narrow, but the 4f levels that are left out, above all Pr's and Tb's, can really lie inside a wide gap, and make the real one narrower still."], "values": {"gap_slope_with_pressure_meV_per_GPa": 80.3, "gap_slope_with_log_volume_eV": -2.32, "least_direct_gap_slope_with_log_volume_eV": -2.67, "hydrostatic_bulk_modulus_GPa": 28.8}, "structure": {"cell": {"a": 9.224, "c": 5.555}, "sites": [["Er", "2c", "1/3", "2/3", 0.25], ["Cl", "6h", 0.3895, 0.0952, 0.25], ["O", "6h", 0.0261, 0.4717, 0.25], ["O", "6h", 0.2144, 0.0214, 0.25], ["O", "12i", 0.203, 0.7429, 0.5393]], "relaxed_in": "r²SCAN", "starting_structure": "a measured one from the Crystallography Open Database"}, "ground_state": {"method": "r²SCAN", "program": "our DFT code", "energy_above_hull_meV_per_atom": 110, "band_gap_eV": 5.97, "magnetic_order_without_4f_moments": "none"}, "notes_on_the_results": {"notes": ["With 2% less and more volume (steps of 0.02 in ln V), and the shape and atoms relaxed, the pressure changes by +0.64 and −0.52 GPa, which is a bulk modulus of 28.8 GPa. Each 1% of volume changes a by 0.59% and c by −0.17%.", "The r²SCAN gap changes by +48 meV when squeezed and by −45 meV when stretched, so dE/d ln V is −2.32 eV and dE/dP is 80.3 meV per GPa.", "The least direct gap changes by +55 meV when squeezed and by −52 meV when stretched, so its dE/d ln V is −2.67 eV and its dE/dP is 92.7 meV per GPa."]}, "run_times": {"this_property": ["Our DFT code, r²SCAN relaxation in a fixed cell, 5 runs (32 atoms, 112 k-points): from 13 s (2 steps) to 27 s (6 steps) on 16 vCPUs (AMD EPYC), summing to 91 s.", "Our DFT code, r²SCAN single point with band energies, 3 runs (32 atoms, 36 k-points, bands at 29 k-points): 13 to 14 s each on 16 vCPUs (AMD EPYC), summing to 41 s.", "Together these used 35 vCPU-minutes."]}}